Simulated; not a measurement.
{"formula": "Sr10Mg5WMo4O30", "space_group": "P-1", "property": "spin–orbit splittings at the band edges", "method": {"name": "r²SCAN with spin–orbit coupling", "program": "dft", "known_error": "In our tests on 11 semiconductors with no atom heavier than tellurium, r²SCAN's split-off energies were typically 5% under the measured ones (in Carrier and Wei, arXiv:cond-mat/0403409), while its gaps are usually too narrow, and its spin splittings have had only one test against measurement (Sakano et al., arXiv:1205.3005)."}, "notes": ["The bands, and so the gap, were made self-consistent with spin–orbit coupling, with no atom moved.", "The crystal has an inversion, which with time reversal keeps every level twofold, so no band's spins are split.", "But for a few atoms, the crystal's cell is nearly 5 copies of a smaller one. The smaller cell's bands and phonon branches are folded into this one's zone, so a gap may be direct, or a state or mode lie at Γ, only by that folding.", "Coordinates of k are in the reciprocal axes of the conventional cell.", "The remaining notes are on the crystal's structure and ground state.", "The gap in r²SCAN is typically 20 to 30% too narrow, by our tests."], "structure": {"cell": {"a": 5.561, "b": 5.596, "c": 23.002, "alpha": 89.49, "beta": 83.06, "gamma": 60.21}, "sites": [["Sr", "2i", 0.1001, 0.95, 0.8501], ["Sr", "2i", 0.1004, 0.4498, 0.3493], ["Sr", "2i", 0.3001, 0.35, 0.05], ["Sr", "2i", 0.2995, 0.8501, 0.5506], ["Sr", "2i", 0.5001, 0.7499, 0.2499], ["Mg", "1a", 0, 0, 0], ["Mg", "2i", 0.2, 0.4, 0.1998], ["Mg", "2i", 0.4004, 0.7999, 0.4002], ["W", "1g", 0, 0.5, 0.5], ["Mo", "2i", 0.1999, 0.9001, 0.7001], ["Mo", "2i", 0.4, 0.3, 0.9001], ["O", "2i", -0.0081, 0.7624, 0.2517], ["O", "2i", 0.0351, 0.2226, 0.2585], ["O", "2i", 0.0617, 0.9339, 0.3549], ["O", "2i", 0.139, 0.4662, 0.845], ["O", "2i", 0.1646, 0.1776, 0.9413], ["O", "2i", 0.2084, 0.6374, 0.9482], ["O", "2i", 0.1935, 0.1623, 0.4517], ["O", "2i", 0.2359, 0.6234, 0.4591], ["O", "2i", 0.2596, 0.3344, 0.5556], ["O", "2i", 0.3389, 0.8663, 0.0449], ["O", "2i", 0.3646, 0.5776, 0.1411], ["O", "2i", 0.4084, 0.0374, 0.1481], ["O", "2i", 0.3918, 0.5629, 0.6519], ["O", "2i", 0.4347, 0.0231, 0.659], ["O", "2i", 0.4613, 0.7339, 0.7552]], "relaxed_in": "r²SCAN", "starting_structure": "a calculated one from the Materials Project"}, "values": {"r²SCAN_gap_without_the_coupling_eV": 2.61, "r²SCAN_gap_with_the_coupling_eV": 2.61, "valence_top_at": "near k = (0.17, 0.17, 0.5)", "conduction_bottom_at": "zone-boundary point k = (0.5, 0, 0)", "valence_spin_splitting_meV": 0, "valence_spin_splitting_coefficient_α_eV_Å": 0, "conduction_spin_splitting_meV": 0, "conduction_spin_splitting_coefficient_α_eV_Å": 0}, "ground_state": {"method": "r²SCAN", "program": "dft", "energy_above_hull_meV_per_atom": 0, "magnetic_order": "none"}, "notes_on_the_results": {"notes": ["Without the coupling, neither edge is a threefold level that lies clear of the other bands, so no split-off energy is given."]}, "run_times": {"this_property": ["r²SCAN+SOC single point with band energies (50 atoms, 16 k-points, with a search for the band edges over many further k-points): 55 s on 16 vCPUs (AMD EPYC)."]}}